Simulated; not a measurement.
{"material": "amorphous Ge₁₄Sb₉Te₇₁Se₆", "family": "selector and phase-change alloys", "design": {"base": "Te", "second": "Sb", "second_percent": 9, "third": "Ge", "third_percent": 14, "fourth": "Se", "fourth_percent": 6}, "nominal_atomic_percent": {"Ge": 14.0, "Sb": 9.0, "Se": 6.0, "Te": 71.0}, "method": "One cell of this glass, which learned potentials quenched from the melt and DFT then relaxed. One cell's values scatter about the glass's. The melts were cooled under a load, which was chosen to bring six trial glasses near their measured densities. So fast a quench leaves more disorder than a real glass has, and the composition may really crystallise or unmix. VASP then calculated the cells in r²SCAN+rVV10 at one k-point, without spin. A cell counts as relaxed if no force is over 0.15 eV/Å. A learned potential proposes how the ions follow a strain or a field, and directions in which it slides are pinned. That can leave one cell's modulus a fifth too high. The moduli are Voigt's averages, an upper bound. Neighbours are counted within 0.4 Å of the sum of their covalent radii but not across four-membered rings, and their means are over the atoms. The mean bond length averages each kind of bond's median. The formation energy is from the elements' crystals and molecules, whose runs had their own cutoff and k-meshes, with no correction. The electrons' responses are plain r²SCAN's. The spectrum is of independent electrons on a finer mesh, with the empty bands raised by HSE06's shift. Tauc's line is fitted where α is 100,000 to 400,000 per cm. The index is at 1550 nm, from that spectrum alone. The index leaves out the defects' absorption, below the Tauc gap or under 0.25 eV in r²SCAN. A nearly gapless cell's index can be a fifth from the others'.", "check_against_measurements": {"summary": "Against measurements on chalcogenide films and glasses, this method's mean error, and its root-mean-square error in a change, were: density 3% low and 4% (32 cases, and 1 with no value); Young's modulus 14% low and 20% (32 cases); index 7% high and 11% (18 cases); dielectric constant κ 4% high and 24% (8 cases, and 2 with no value); Tauc gap 22% low and 29% (27 cases). Over amorphous materials of all sorts, they were 1% high and 2% for 50 bond lengths, and 1% high and 13% for 53 coordination numbers. Between like materials the Tauc gap did no better than predicting no change. There were too few cases to judge dielectric constant κ. No formation energy or thermal conductivity was compared.", "properties": {"density": {"bar": "met", "least_change_taken_as_resolved": "10%"}, "Young's modulus": {"bar": "missed, with an error in a change of 20%, against a bar of 13% and 44% for predicting no change", "least_change_taken_as_resolved": "22%"}, "refractive index": {"bar": "missed, with an error in a change of 11%, against a bar of 3.5% and 22% for predicting no change", "least_change_taken_as_resolved": "13%"}, "mean bond length": {"bar": "missed, with an error in a change of 2.7% among films, against a bar of 2% and 22% for predicting no change", "least_change_taken_as_resolved": "4%"}, "mean coordination number": {"bar": "missed, with an error in a change of 13% (15% among films), against a bar of 10% and 69% for predicting no change", "least_change_taken_as_resolved": "17%"}}, "failed": {"Tauc gap, between like materials": "an error in a change of 29%, against a bar of 9% and 24% for predicting no change"}}, "atoms_in_the_cell": {"Ge": 14, "Sb": 8, "Se": 6, "Te": 69}, "density_g_per_cm3": 5.407, "youngs_modulus_gpa": 17.268, "mean_coordination": 2.371, "mean_bond_length_angstrom": 2.719, "formation_energy_ev_per_atom": 0.054, "refractive_index": 4.513, "tauc_gap_ev": 0.566, "bulk_modulus_gpa": 14.412, "shear_modulus_gpa": 6.64, "electronic_dielectric_constant": 15.001, "hse06_gap_between_levels_at_gamma_ev": 0.89, "failures": [], "structure_from_the_learned_potential": {"cubic_cell_side_angstrom": 14.97, "positions_angstrom": {"Ge": [[10.044, 9.585, 5.406], [9.596, 5.292, 13.83], [9.454, 3.455, 7.474], [12.21, 7.651, 3.172], [13.746, 9.2, 0.099], [11.546, 13.239, 13.056], [5.102, 14.472, 11.249], [14.068, 0.815, 12.346], [8.276, 9.179, 1.991], [0.144, 4.54, 6.645], [0.606, 13.249, 9.187], [0.824, 7.711, 8.017], [8.113, 7.633, 11.267], [6.394, 3.85, 11.842]], "Sb": [[3.521, 6.872, 1.035], [2.951, 5.474, 9.502], [8.642, 14.743, 11.308], [6.267, 0.539, 7.442], [3.931, 12.949, 4.555], [3.029, 10.993, 14.795], [0.352, 4.415, 2.611], [5.004, 10.206, 3.317]], "Se": [[14.214, 7.583, 1.803], [0.077, 6.83, 5.924], [10.225, 12.641, 11.166], [3.19, 7.506, 7.809], [0.046, 2.991, 4.838], [8.383, 7.336, 13.612]], "Te": [[12.269, 8.319, 13.015], [12.416, 14.485, 9.136], [7.69, 2.185, 0.192], [14.728, 0.733, 8.202], [6.047, 4.664, 8.256], [6.942, 7.782, 7.218], [7.368, 10.144, 10.971], [10.362, 7.803, 1.325], [11.937, 1.493, 10.982], [0.866, 12.3, 3.49], [10.498, 0.425, 14.09], [3.227, 13.503, 8.597], [14.426, 14.42, 4.752], [2.421, 9.637, 2.335], [12.088, 14.164, 3.148], [7.549, 10.279, 14.69], [11.92, 5.334, 4.427], [12.224, 5.637, 13.559], [5.827, 3.122, 5.776], [2.844, 5.584, 3.708], [2.784, 14.942, 6.23], [14.093, 13.219, 12.793], [14.942, 9.948, 8.967], [14.681, 11.864, 6.903], [6.761, 14.222, 13.341], [4.429, 14.922, 1.769], [12.581, 9.532, 4.921], [13.857, 2.526, 14.267], [2.975, 8.805, 11.532], [6.676, 13.705, 5.217], [4.661, 8.552, 13.678], [5.061, 9.438, 9.628], [13.131, 11.439, 1.367], [8.995, 3.63, 11.897], [0.696, 9.873, 13.452], [6.869, 13.281, 9.534], [11.281, 9.187, 9.143], [9.664, 10.869, 7.643], [12.212, 3.721, 2.142], [11.816, 2.631, 6.45], [1.199, 1.069, 10.806], [5.881, 6.253, 10.914], [10.074, 6.788, 9.772], [9.034, 0.798, 7.571], [9.072, 7.148, 5.492], [5.858, 11.972, 1.1], [8.581, 4.646, 1.19], [3.027, 1.614, 3.488], [3.195, 12.58, 11.966], [6.392, 10.514, 6.71], [8.366, 3.806, 4.987], [3.579, 10.666, 6.286], [1.022, 1.953, 1.354], [13.123, 4.249, 8.3], [1.268, 5.8, 14.552], [10.704, 1.607, 3.307], [2.544, 4.127, 12.756], [8.835, 11.11, 3.612], [4.996, 3.154, 13.972], [10.793, 11.414, 14.85], [2.642, 0.029, 13.243], [7.142, 0.72, 2.642], [1.634, 13.513, 0.969], [5.333, 2.264, 10.016], [6.239, 7.695, 2.706], [9.38, 13.659, 1.083], [4.525, 4.323, 1.842], [0.243, 6.264, 10.098], [2.354, 3.558, 7.55]]}}, "structure_relaxed_by_dft": {"cubic_cell_side_angstrom": 15.126, "positions_angstrom": {"Ge": [[10.43, 9.798, 5.678], [9.599, 5.375, 14.066], [9.695, 2.752, 7.391], [12.31, 7.595, 3.233], [13.725, 9.193, 15.117], [11.598, 13.373, 12.973], [5.026, 14.462, 10.959], [14.325, 0.74, 12.73], [8.399, 9.168, 2.497], [0.261, 4.601, 6.693], [1.097, 13.873, 9.541], [0.988, 7.805, 8.027], [8.206, 7.723, 11.498], [6.374, 4.058, 11.932]], "Sb": [[3.561, 7.182, 0.917], [3.029, 5.584, 9.653], [8.686, 14.976, 11.186], [6.615, 0.299, 7.263], [3.471, 12.948, 4.624], [2.772, 11.072, 15.115], [0.386, 4.482, 2.632], [4.768, 9.548, 4.087]], "Se": [[14.145, 7.504, 1.645], [0.235, 6.907, 5.941], [10.297, 12.891, 11.027], [3.348, 7.607, 7.945], [0.215, 3.061, 4.873], [8.505, 7.476, 13.843]], "Te": [[12.303, 8.218, 13.079], [12.473, 14.971, 9.355], [7.775, 2.197, 15.093], [14.84, 0.874, 8.431], [6.225, 4.92, 8.263], [7.265, 8.069, 7.475], [7.448, 10.233, 11.438], [10.362, 7.816, 1.488], [12.249, 1.688, 11.419], [0.331, 12.306, 3.372], [10.474, 0.416, 13.934], [3.382, 14.915, 8.422], [14.286, 14.56, 4.488], [2.115, 9.384, 2.188], [12.044, 14.494, 2.684], [7.234, 10.273, 0.422], [12.239, 5.326, 4.643], [12.235, 5.591, 13.804], [6.154, 3.596, 5.785], [2.899, 5.712, 3.788], [2.21, 0.061, 5.825], [14.172, 13.249, 12.921], [0.132, 10.031, 9.067], [0.455, 11.972, 7.119], [6.739, 14.324, 13.078], [4.605, 0.059, 1.78], [12.888, 9.517, 4.912], [13.954, 2.181, 14.881], [3.042, 8.897, 11.618], [6.236, 13.647, 5.076], [4.712, 8.847, 13.845], [5.201, 9.84, 9.917], [12.693, 11.28, 1.25], [8.958, 3.73, 12.121], [0.591, 9.89, 13.566], [7.022, 13.404, 9.324], [11.645, 9.139, 9.364], [10.342, 11.095, 7.941], [12.282, 3.828, 2.229], [12.154, 2.581, 6.284], [1.364, 1.073, 11.237], [5.899, 6.503, 11.129], [10.09, 6.9, 9.889], [9.28, 0.248, 6.409], [9.444, 7.382, 5.831], [5.556, 11.6, 2.16], [8.536, 4.616, 1.208], [3.644, 2.008, 3.438], [3.32, 12.572, 11.96], [6.439, 10.56, 6.401], [8.795, 4.03, 5.137], [3.253, 11.178, 6.84], [1.159, 2.026, 1.444], [13.222, 4.397, 8.175], [1.338, 5.99, 14.753], [10.728, 1.668, 3.375], [2.397, 4.12, 12.926], [9.219, 11.233, 3.831], [4.833, 3.175, 13.894], [10.62, 11.476, 14.562], [2.829, 14.892, 13.392], [7.373, 0.716, 2.348], [1.415, 13.498, 1.061], [5.709, 2.563, 9.898], [6.49, 7.51, 3.209], [9.145, 13.713, 0.723], [4.668, 4.393, 2.128], [0.288, 6.389, 10.098], [2.37, 3.585, 7.782]]}}, "run_times": ["melt and quench on a learned NEP in LAMMPS, and an anneal on PET-MAD-S 1.6, 6 runs (97 to 102 atoms): 889 to 994 s each on 4 vCPUs (AMD EPYC).", "r²SCAN+rVV10 relaxation in VASP, 6 runs (97 to 102 atoms): 873 to 4,333 s each on 16 vCPUs (AMD EPYC, Intel Xeon).", "r²SCAN response to a field in VASP (97 atoms): 2,963 s on 16 vCPUs (AMD EPYC).", "r²SCAN+rVV10 force constants in VASP (97 atoms): 726 s on 16 vCPUs (AMD EPYC).", "r²SCAN+rVV10 elastic constants in VASP, 6 runs (97 to 102 atoms): 1,156 to 1,760 s each on 16 vCPUs (AMD EPYC, Intel Xeon).", "HSE06 levels in VASP, 4 runs (97 to 102 atoms): 239 to 347 s each on 16 vCPUs (AMD EPYC).", "r²SCAN optical spectrum in VASP, 4 runs (97 to 102 atoms): 786 to 926 s each on 16 vCPUs (AMD EPYC).", "r²SCAN response to a field in VASP, with no result, 3 runs: 121 to 8,214 s each on 16 vCPUs (AMD EPYC, Intel Xeon)."]}